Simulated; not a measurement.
{"formula": "MgTa2O6", "space_group": "P321", "property": "piezoelectric response", "method": {"name": "r²SCAN, from the Berry phases and stresses of strained cells, the Born charges and the vibrations at Γ, at 0 K", "program": "dft", "known_error": "In our tests of r²SCAN on three crystals like wurtzite, d₃₃ was 2 to 20% from the measured one, and a soft crystal's coefficients, or those whose electrons' and atoms' parts largely cancel, can be much further off."}, "notes": ["The coefficients are the independent ones of one domain, in Voigt's notation, with x along a and y in the plane of a and b. e is for a held strain, and d for a free crystal. Both change sign in the inverted crystal.", "The values leave out spin–orbit coupling.", "The remaining notes are on the crystal's structure and ground state.", "In a wide-gap oxide of Ti, V, Nb, Ta, Mo or W, the gap in r²SCAN is typically 0 to 15% below the measured edge of absorption, by our tests."], "values": {"largest_longitudinal_e_C_per_m2": 0.01, "largest_longitudinal_d_pC_per_N": 0.0, "largest_shear_d_pC_per_N": 5.1, "size_of_hydrostatic_d_pC_per_N": 0.0, "largest_longitudinal_g_mV_m_per_N": 0.0, "largest_thickness_coupling_k2_percent": 0.0, "largest_shear_thickness_coupling_k2_percent": 0.3, "largest_clamped_film_e31f_C_per_m2": 0.72, "largest_harvesting_figure_GPa": 2.7, "e_C_per_m2": {"e11": 0.01, "e14": 0.71}, "d_pC_per_N": {"d11": 0.0, "d14": 5.1}, "elastic_constants_GPa": {"C11": 335, "C12": 123, "C13": 154, "C33": 345, "C44": 140, "C14": 2.9}}, "structure": {"cell": {"a": 8.681, "c": 4.549}, "sites": [["Mg", "1a", 0, 0, 0], ["Mg", "2d", "1/3", "2/3", 0.4937], ["Ta", "3e", 0.636, 0, 0], ["Ta", "3f", 0.301, 0, 0.5], ["O", "6g", 0.1017, 0.5414, 0.7379], ["O", "6g", 0.1095, 0.8793, 0.7647], ["O", "6g", 0.2109, 0.779, 0.2584]], "relaxed_in": "r²SCAN", "starting_structure": "a calculated one from the Alexandria database"}, "ground_state": {"method": "r²SCAN", "program": "dft", "energy_above_hull_meV_per_atom": 20, "magnetic_order": "none"}, "notes_on_the_results": {"notes": ["The longitudinal e is largest in size along a, at +0.01 C/m². Of that, +0.01 comes from the electrons with the atoms held, and 0.00 from the atoms' shifts.", "A plate's most nearly longitudinal thickness vibration has a coupling k² of under 0.1%, however the plate is cut. A shear thickness vibration's k² is up to 0.3%, with the normal along (x, y, z) = (0.00, 0.82, 0.58). Its motion is along (x, y, z) = (1.00, 0.00, 0.00), with an e of 0.34 C/m² in size and a stiffness at zero field of 120 GPa. The static permittivity along that normal is 34.1.", "In a film that its substrate holds in the plane, the transverse coefficient e₃₁,f, which is the charge on its faces for a stretch in the plane, is up to 0.72 C/m² in size, with the film's normal along a. With that normal, e₃₁,f is −0.72 C/m² for a stretch along (x, y, z) = (0.00, 0.71, −0.70), against +0.70 for one across that. Of the −0.72, −0.25 comes from the electrons with the atoms held, and −0.47 from the atoms' shifts, to which the vibration at 283 cm⁻¹ (84% O and 12% Ta, by kinetic energy) gives −0.43. The harvesting figure e₃₁,f²/ε is up to 2.7 GPa, with the normal along a, where the film's relative permittivity is 21.7.", "In size, the largest longitudinal d is 0.0 pC/N, along a. The largest voltage coefficient g of a plate with electrodes on its faces, which is d over the free crystal's permittivity, both along its normal, is 0.0 mV m/N, along a. The largest shear coefficient of any cut is 5.1 pC/N in size, with the field along any direction normal to c, and the shear in the plane normal to the field. The crystal isn't polar, so an equal pressure on all sides gives no polarisation.", "The remaining notes are on the crystal's structure and ground state.", "The crystal lies 20 meV per atom above another structure of this formula, one built by analogy with a form of CdTa₂O₆, in space group Pbcn.", "Another structure of this formula, a measured one (COD 2002433) in space group P4_2/mnm, lies 14 meV per atom below the crystal."]}, "run_times": {"this_property": ["r²SCAN DFPT Γ-point phonons, permittivity and Born charges with their ground state (27 atoms, 36 k-points, further k-points of its own for the field's response): 73 s on 16 vCPUs (AMD EPYC).", "r²SCAN single point with Berry-phase polarisation, 5 runs (27 atoms, 54 k-points): 27 to 39 s each on 4 vCPUs (AMD EPYC), summing to 3.0 min.", "Together these used 31 vCPU-minutes."]}}